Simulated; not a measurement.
{"step": "AlH2(N(CH3)2)* → AlH2* + N(CH3)2*", "face": "RuAl(100)", "about": "Part of a network of reactions for the thermal atomic layer deposition of RuAl on itself. The slab was cut from the crystal at rev-vdW-DF2's lattice (a = 2.993 Å), and is 8.8 Å thick, with its lowest 57% of atoms held and Al outermost. In rev-vdW-DF2 it had the lowest surface energy of 8 endings of 5 low-index faces that aren't polar, each in its smallest cell, at chemical potentials midway between those of the film's equilibria with its two neighbouring solids. In rev-vdW-DF2's tests of this slab with Cl, CO and an adatom, a finer k-mesh than the energies' moved an energy of adsorption by up to 0.02 eV (0.9%), a wider cell (where the site was the same) by 0.02 eV (0.9%), and more held layers by 0.02 eV (1.2%), where the percentages are of those energies' mean size.", "method": "Plane-wave PAW DFT in our DFT code. rev-vdW-DF2 made the structures and vibrations, from starts that learned potentials proposed, and r²SCAN+rVV10, optB88-vdW and RPBE are single points on those structures. optB88-vdW is close kin to rev-vdW-DF2, so their agreement shows little, and RPBE has no dispersion, so it binds large fragments too weakly. A star marks what is adsorbed. Each fragment is alone in its cell on a clean face, where a film that grows is crowded and rough. Energies are electronic, with no zero-point energy unless they say so. The slab is Al48Ru36, with its lowest 48 atoms held, in a cell of 1.07 nm² by 25 Å, with a dipole correction. Its k-mesh is 2×2 shifted for structures and 3×3 for energies, which are extrapolated from a Gaussian smearing of 0.2 eV. Each energy had a search for lower electronic states. rev-vdW-DF2's also tested for a magnet, and the other methods have spin only where it found one. Wavenumbers are with the slab held still, so by the reduced mass the stretch of a bond to one of its atoms is too low, by up to about half where that atom is much the lighter. Reactants and products are each at their lowest found, and apart, from runs that aren't among those timed here. Free molecules and solids were relaxed in rev-vdW-DF2 too, in cells and meshes of their own, and each method has one cutoff for them and the slab. Atoms count as bonded within 1.22 times the sum of their covalent radii plus 0.1 Å, and hollows of different stacking aren't told apart.", "search": "The learned potential PET-MAD began 18 scans and 40 guesses with the bonds half made, and refined the lowest, which it also tried at 24 other places. Another learned potential climbed from 32 copies of the lowest tops. DFT tried 2 of the lowest paths, and a lower one may exist. Moves between sites and conformers are taken to be faster than the step. One calculator jumped between all these structures, which is the likely cause of any warning on its trajectory's energy.", "known_errors": ["Against 15 barriers of small molecules on Ru, Rh, Ir and NiAl, derived from measurements (three are those of functionals that match molecular beams, one of them RPBE), the mean absolute error was 0.41 eV (46% of the mean size) in rev-vdW-DF2, 0.50 (55%) in r²SCAN+rVV10, 0.35 (39%) in optB88-vdW and 0.16 (18%) in RPBE. On average rev-vdW-DF2 put the 7 from the gas 0.56 eV (77%) too low, the 5 splittings on the surface 0.29 eV (31%) too low and the 3 recombinations 0.28 eV (22%) too high. In rev-vdW-DF2, 29 differences between them of over 0.2 eV (0.87 on average) were 58% off, and 86% had the right sign. So rev-vdW-DF2 missed our pass mark (0.2 eV and 25%, with differences under 50% off and 85% right in sign). RPBE met it. Trends between faces are barely tested. No measured case had a halogen, a precursor or a large ligand, or was on Mo or a silicide.", "In all 26 whole reactions that were checked against tabulated enthalpies (of metal halides, carbonyls and RuO₄), all four methods put the way from the gaseous precursor to the film too far uphill, by a mean 1.6 to 1.9 eV a molecule (47% to 57% of the mean size). Their spread doesn't show this error, and how it's shared among the steps is unknown.", "A random 162 steps were searched again on PET-MAD alone, about three times as hard and from another seed. In rev-vdW-DF2 its top was over 0.1 eV lower (about 14% of a typical barrier) in 24, and that much higher in 11. Only 10 of the lower ones were converged saddles that lead to the products, and those were at most 0.5 eV lower.", "As a test of the program alone, VASP made r²SCAN+rVV10 single points on the same structures for 1099 steps of smaller fragments without spin. Its barriers differed from our DFT code's by a mean 0.004 eV (0.6% of their mean size), and by at most 0.03."], "outcome": "The top is a saddle that was converged on DFT's forces, with a negative curvature along its mode. DFT relaxations from its two sides gave the structures before and after it. Those could stop at 0.05 eV/Å, so either may be a shelf and no true minimum.", "top_above_the_reactants_eV": {"rev-vdW-DF2": 1.11, "r²SCAN+rVV10": 1.4, "optB88-vdW": 1.11, "RPBE": 1.05, "range": "0.35 eV, 30% of their mean size (0.29 eV without RPBE)"}, "top_above_the_free_molecule_eV": {"rev-vdW-DF2": -1.61, "r²SCAN+rVV10": -1.56, "optB88-vdW": -1.61, "RPBE": -0.76, "range": "0.85 eV, 61% of their mean size (0.05 eV without RPBE)", "signs": "agree"}, "reaction_energy_eV": {"rev-vdW-DF2": 0.7, "r²SCAN+rVV10": 1.0, "optB88-vdW": 0.71, "RPBE": 0.56, "range": "0.44 eV, 59% of their mean size (0.30 eV without RPBE)", "signs": "agree"}, "rates": {"about": "By transition-state theory, at kT/h over the highest in free energy of the top and the two sides, with no tunnelling, diffusion or count of equivalent paths. Where two fragments meet, a constant is per site, and is to be multiplied by both coverages. The adsorbate's atoms vibrate harmonically on a rigid slab, with imaginary modes and those under 50 cm⁻¹ raised to that, which understates the entropy of what is loosely bound.", "°C": [200, 300, 400], "forward": {"rev-vdW-DF2_zero_point_change_to_the_top_eV": -0.06, "rev-vdW-DF2_prefactor_over_the_top_at_300_°C_per_s": "7.5e+12", "log10_rate_constant_per_s": {"rev-vdW-DF2": [1.7, 3.6, 5.0], "r²SCAN+rVV10": [-1.5, 1.1, 2.8], "optB88-vdW": [1.6, 3.6, 5.0], "RPBE": [2.2, 4.1, 5.4], "range": [3.7, 3.0, 2.6], "range_without_RPBE": [3.2, 2.5, 2.2]}}, "backward": {"rev-vdW-DF2_zero_point_change_to_the_top_eV": -0.02, "rev-vdW-DF2_prefactor_over_the_top_at_300_°C_per_s": "5.1e+12", "log10_rate_constant_per_s": {"rev-vdW-DF2": [8.6, 9.3, 9.8], "r²SCAN+rVV10": [8.6, 9.4, 9.9], "optB88-vdW": [8.6, 9.4, 9.9], "RPBE": [7.7, 8.6, 9.3], "range": [0.9, 0.8, 0.6], "range_without_RPBE": [0.0, 0.1, 0.1]}}, "from_the_gas": {"about": "Of an ideal gas that is trapped at every collision, and then either leaves or takes this step, on 15 sites a nm².", "collisions_per_site_and_s_at_10_Pa": [9400.0, 8600.0, 7900.0], "log10_chance_per_collision": {"rev-vdW-DF2": [0.0, 0.0, 0.0], "r²SCAN+rVV10": [0.0, 0.0, 0.0], "optB88-vdW": [0.0, 0.0, 0.0], "RPBE": [0.0, 0.0, -0.2], "range": [0.0, 0.0, 0.2], "range_without_RPBE": [0.0, 0.0, 0.0]}}}, "in_rev-vdW-DF2": {"apart": {"AlH2(N(CH3)2)*": "Al to 4 Al and 1 Ru; N to 1 Al; H to 1 Al", "AlH2*": "Al to 4 Al and 1 Ru; H to 1 Al (×2)", "N(CH3)2*": "N to 2 Al"}, "along_the_path": {"before": {"eV_against_the_top_on_the_structures_mesh": -1.1, "parting_Al1–N6_Å": 1.95, "bonded": "Al to 4 Al and 1 Ru; N to 1 Al; H to 1 Al (×2)"}, "top": {"eV_against_the_top_on_the_structures_mesh": 0.0, "parting_Al1–N6_Å": 3.11, "bonded": "Al to 4 Al and 1 Ru; N to 1 Al; H to 1 Al (×2)"}, "after": {"eV_against_the_top_on_the_structures_mesh": -0.29, "parting_Al1–N6_Å": 3.68, "bonded": "Al to 4 Al and 1 Ru; N to 2 Al; H to 1 Al (×2)"}}, "at_the_top": {"bonds_to_the_slab_Å": {"Al1–Al(s)": [2.64, 2.66, 2.8, 2.93], "Al1–Ru(s)": [2.95], "N6–Al(s)": [1.93], "H11–Al(s)": [1.81], "H12–Al(s)": [1.74]}, "own_bonds_Å": {"C2–N6": 1.46, "N6–C7": 1.46, "Al1–H11": 1.76, "Al1–H12": 1.76}, "bader_charge_e": -1.71, "bader_charges_e": {"Al1": 0.81, "C2": 0.33, "N6": -1.36, "C7": 0.34}, "work_function_eV": {"clean": 3.36, "with_it": 3.77}, "d_band_centre_of_the_bonded_atoms_when_clean_eV": -1.24, "largest_move_of_a_slab_atom_Å": 0.25, "wavenumbers_cm-1": "99i 99 112 151 162 201 212 231 262 269 308 488 592 731 919 1023 1050 1061 1107 1115 1198 1220 1234 1269 1373 1381 1397 1413 1426 1447 2829 2846 2875 2881 2901 2964", "structure_Å": "Al1 0.00 0.00 1.82; C2 2.28 -2.30 2.85; H3 2.82 -3.11 3.37; H4 1.86 -1.63 3.64; H5 3.00 -1.71 2.27; N6 1.24 -2.85 1.98; C7 0.36 -3.67 2.80; H8 -0.21 -3.07 3.54; H9 -0.39 -4.20 2.19; H10 0.93 -4.44 3.36; H11 1.75 0.24 1.89; H12 -0.17 1.75 1.80; Ru(s) 0.16 -0.19 -1.12; Al(s) -1.94 -0.64 0.15; Al(s) 0.68 -2.35 0.21; Al(s) 2.24 0.25 0.15; Al(s) -0.27 2.00 0.08"}}, "notes": ["No barrier was sought between the gas and its adsorbed state."], "run_times": ["a search for a fragment's poses with the learned potential PET-MAD (96 atoms): 619 s on 16 vCPUs (AMD EPYC).", "a search for a step's saddles with the learned potential PET-MAD (96 atoms): 1,023 s on 16 vCPUs (AMD EPYC).", "rev-vdW-DF2 search for a saddle and its ends in our DFT code, with the learned potential PET-MAD choosing the steps (96 atoms): 576 s on 16 vCPUs (AMD EPYC).", "rev-vdW-DF2 relaxation of a slab in our DFT code (84 atoms): 28 s on 16 vCPUs (AMD EPYC).", "rev-vdW-DF2 single point on a slab in our DFT code, with a search for lower electronic states, 3 runs (84 to 96 atoms): 19 to 353 s each on 16 vCPUs (AMD EPYC).", "r²SCAN+rVV10 single point on a slab in our DFT code, with a search for lower electronic states, 2 runs (84 to 96 atoms): 89 to 141 s each on 16 vCPUs (AMD EPYC).", "optB88-vdW single point on a slab in our DFT code, with a search for lower electronic states, 2 runs (84 to 96 atoms): 42 to 52 s each on 16 vCPUs (AMD EPYC).", "RPBE single point on a slab in our DFT code, with a search for lower electronic states, 2 runs (84 to 96 atoms): 21 to 39 s each on 16 vCPUs (AMD EPYC).", "searches for saddles and their ends with a learned potential, and not DFT (96 atoms): 22 s on one shared H100.", "rev-vdW-DF2 force constants of an adsorbate by finite differences in our DFT code, 2 runs (96 atoms): 522 to 552 s each on 16 vCPUs (AMD EPYC)."]}